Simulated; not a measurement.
{"formula": "Tl2MnIn2Cl6", "space_group": "C2/m", "property": "magnetic ground state among collinear orders", "method": {"name": "r²SCAN+U+rVV10 (U = 1.7 eV on Mn)", "program": "dft", "known_error": "On oxides and halides with a U in our tests, it told rightly whether a magnet has a net moment or is an antiferromagnet in 158 of 184, missed measured ordered moments by 0.3 μB on average, and gave an order to 10 of 11 that really have none. Its competing phases and elements may have used any of our builds. Put on one zero, their energies agreed within 0.13 meV per atom in nine of ten, but about one magnetic run in fifty ended in another state."}, "notes": ["The moments are spins alone, and a site's is that within a sphere whose radius is about 0.4 of its atom's shortest bond.", "The values with spin–orbit coupling rest on a further run, with no atom moved and the spins started along c. All the others leave it out.", "In our tests on five chlorides and bromides, the gap in r²SCAN with a U was up to 1.5 eV too narrow."], "caution": "Some of these results are doubtful; see the notes after them.", "values": {"magnetic_order": "antiferromagnetic", "kind_of_order_is_decided_in_this_method": true, "net_moment_μB_per_formula_unit": 0.0, "site_moments_μB": {"Mn": [4.5, -4.5]}, "with_spin_orbit": {"sizes_of_spin_moments_μB": {"Mn": 4.5}}, "without_it_on_the_same_k_points": {"sizes_of_spin_moments_μB": {"Mn": 4.5}}, "list_of_orders": [{"order": "the ground state's order (spins opposed in none of the Mn–Mn pairs at 7.10 Å and all at 7.26 Å)", "energy_meV_per_magnetic_atom": -0.5}, {"order": "spins opposed in half of the Mn–Mn pairs at 7.10 Å and none at 7.26 Å", "energy_meV_per_magnetic_atom": -0.4}, {"order": "spins opposed in all of the Mn–Mn pairs at 7.10 Å and all at 7.26 Å", "energy_meV_per_magnetic_atom": -0.3}, {"order": "spins opposed in half of the Mn–Mn pairs at 7.10 Å and all at 7.26 Å", "energy_meV_per_magnetic_atom": -0.2}, {"order": "parallel spins", "energy_meV_per_magnetic_atom": 0}]}, "structure": {"cell": {"a": 8.2, "b": 11.595, "c": 7.258, "beta": 104.96}, "sites": [["Tl", "4g", 0, 0.2017, 0], ["Mn", "2c", 0, 0, 0.5], ["In", "4h", 0, 0.3562, 0.5], ["Cl", "4i", 0.1645, 0, 0.2437], ["Cl", "8j", 0.1952, 0.1549, 0.6887]], "relaxed_in": "r²SCAN+U+rVV10 (U = 1.7 eV on Mn)", "starting_structure": "a calculated one from the Alexandria database"}, "ground_state": {"method": "r²SCAN+U+rVV10", "program": "dft", "energy_above_hull_meV_per_atom": 68}, "notes_on_the_results": {"notes": ["By their coarse meshes of k-points, the list's energies can be several meV off.", "Spins are parallel out to 7.10 Å, and opposed in all of the Mn–Mn pairs at 7.26 Å and in none at 8.20 Å. The spins form alternating (001) layers, 7.0 Å apart. With its spins parallel, the net moment is 5.00 μB per formula unit, which counts the spin outside the spheres too. The spins lie 7.1 Å or more apart and hardly couple, so they would be paramagnetic at all but the lowest temperatures.", "This is the lowest state found from six collinear starts. The list's distances and energies, per Mn, are from rougher runs with fewer k-points, on the structure relaxed from parallel spins. With the full k-points, and relaxed only where that promised a gain, this state lies 0.5 meV per Mn below parallel spins. Relaxing this order promised next to no gain, so its structure is the one to which the parallel start relaxed. The list leaves out further states, from −0.2 up."]}}